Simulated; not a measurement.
{"formula": "NbCuGa", "space_group": "P2_1/m", "property": "orbital make-up of the electronic states", "method": {"name": "r²SCAN, with Löwdin's projections of the states", "program": "our DFT code", "known_error": "In our tests on 61 crystals, our DFT code and VASP agreed within 0.05 eV on a centre and 1 point on a share nine times in ten, but another choice of orbitals often changes a share by 10 to 60% of itself, and typically moves a centre by 0.1 eV, or by 0.3 for an early metal's d and 0.7 for a metal's p."}, "notes": ["Our DFT code projects the states on free atoms' orbitals, made orthogonal by Löwdin's method, and our own script averages over energy, so counts and shares are approximate.", "A shell's centre is the mean energy of the middle 80% of its filled states, over all its element's atoms, and its marks are the means around their 10% and 90% points. Its count includes its share of the bonds, so a formally empty shell has one too.", "Energies are from the Fermi level, and states are counted down to −12 eV, or −17 for Nb 4d, Ga 4s and Ga 4p. A shell may have gaps between its marks, so its centre is a mean and needn't be a level. Weight in a distant band can pull a mark far out, and the centre too.", "Densities of states are of both spins, and are converged to about 5%, except beside narrow peaks and in dips. Those at the Fermi level are averaged over about 0.1 eV, so beside a steep edge they take in its tail.", "The rest of the states lies in shells that aren't named, such as most elements' outer s, or in no orbital, as between the atoms. Most metals' empty p shells aren't projected on, so their neighbours' counts and shares take in part of that weight."], "caution": "The crystal's structure or ground state is in some doubt; see the notes after the results.", "structure": {"cell": {"a": 3.094, "b": 4.015, "c": 7.198, "beta": 92.45}, "sites": [["Nb", "2e", 0.2066, 0.25, 0.1175], ["Cu", "2e", 0.7483, 0.25, 0.4623], ["Ga", "2e", 0.2799, 0.25, 0.7382]], "relaxed_in": "r²SCAN", "starting_structure": "a calculated one from the Alexandria database"}, "values": {"filled_shells": {"Nb 4d": {"electrons_per_atom": 4.3, "centre_eV": -2.01, "lower_mark_eV": -5.1, "upper_mark_eV": -0.5}, "Cu 3d": {"electrons_per_atom": 9.7, "centre_eV": -3.28, "lower_mark_eV": -4.4, "upper_mark_eV": -2.1}, "Ga 4s": {"electrons_per_atom": 1.1, "centre_eV": -7.1, "lower_mark_eV": -9.1, "upper_mark_eV": -2.5}, "Ga 4p": {"electrons_per_atom": 2.5, "centre_eV": -3.19, "lower_mark_eV": -6.5, "upper_mark_eV": -0.7}}, "states_at_the_fermi_level_per_eV_per_atom": 0.4, "mean_states_per_eV_per_atom_in_ranges_from_the_fermi_level": {"−1.5 to 0 eV": 0.66, "−0.3 to 0 eV": 0.41, "0 to 0.3 eV": 0.4, "0 to 1.5 eV": 0.38}, "shares_at_the_fermi_level_percent": {"Nb 4d": 63, "Ga 4p": 20, "Cu 3d": 8, "Ga 4s": 3, "the rest": 7}, "states_at_the_fermi_level_per_eV_per_atom_of_its_element": {"Nb 4d": 0.75, "Cu 3d": 0.096, "Ga 4s": 0.032, "Ga 4p": 0.23}}, "ground_state": {"method": "r²SCAN", "program": "our DFT code", "energy_above_hull_meV_per_atom": 101, "magnetic_order": "none"}, "notes_on_the_results": {"notes": ["Within 1.5 eV of the Fermi level the density of states, per eV and atom and averaged over about 0.1 eV, is highest (0.92) at −1.15 eV. Within 1.5 eV of the Fermi level it is lowest (0.28) at +0.65 eV.", "The remaining notes are on the crystal's structure and ground state.", "Started from a learned potential's guess instead, DFT relaxes the crystal into another form, with space group P4/nmm and 14.86 Å³ per atom, which is 26 meV per atom lower.", "The crystal lies 101 meV per atom above another structure of this formula, one from our own calculations in space group Cmcm."]}, "run_times": {"this_property": ["Our DFT code, r²SCAN single point with density of states (6 atoms, 495 k-points, 3,024-point k-mesh for the density of states): 26 s on 16 vCPUs (Intel Xeon)."]}}